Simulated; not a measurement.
{"formula": "YTl3", "space_group": "Pm-3m", "property": "dilute substitutional solute", "of": {"solute": "Zn"}, "method": {"name": "r²SCAN supercell, relaxed in a fixed cell and corrected for its strain", "program": "dft", "known_error": "In pure non-magnetic metals, plain r²SCAN missed 22 measured heats of solution by 0.13 eV on average and up to 0.5, 32 changes of volume by 0.6 Å³ and up to 3.8, with transition metals' the worst, and 18 bindings with a vacancy by 0.07 eV and up to 0.2, and all three heats at saturation were 0.3 to 0.7 eV too high; no compound was checked."}, "notes": ["One atom of Zn took the place of one of Tl or Y in a supercell of 48 atoms that repeats every 11.6 Å, and the atoms were relaxed in the fixed cell. Each of two unlike sites was calculated.", "The values leave out spin–orbit coupling."], "caution": "The crystal's structure or ground state is in some doubt; see the notes after the results.", "values": {"replaces": "Tl", "heat_of_solution_from_its_element_eV": 0.18, "chemical_potential_of_the_replaced_atom_for_that_heat_from_its_element_eV": -0.07, "heat_of_solution_at_saturation_eV": 0.43, "change_of_volume_Å3_per_solute_atom": -10.6, "strongest_binding_with_a_neighbouring_vacancy_that_is_not_rare_at_that_chemical_potential_eV": -0.04, "that_vacancy_is_of": "Tl"}, "structure": {"cell": {"a": 4.732}, "sites": [["Y", "1a", 0, 0, 0], ["Tl", "3c", 0, 0.5, 0.5]], "relaxed_in": "r²SCAN", "starting_structure": "a measured one from the Crystallography Open Database"}, "ground_state": {"method": "r²SCAN", "program": "dft", "energy_above_hull_meV_per_atom": 0, "magnetic_order": "none"}, "notes_on_the_results": {"notes": ["Its heat of solution on Tl is 0.18 eV, counted from hcp Zn (space group P6_3/mmc). That is for the growth of the host that favours the solute most, with a chemical potential, counted from the element at 0 K, of −0.07 eV for Tl, in equilibrium with solid Y₃Tl₅ from the Materials Project. The heat would be 1.40 eV on Y, in the growth that favours each. So those differences needn't be site preferences. The Zn prefers the site of Tl to that of Y by 1.42 eV where the host is grown poorest in Tl, and the site of Tl to that of Y by 1.14 eV where it is poorest in Y. At saturation the heat on Tl is 0.43 eV, with chemical potentials, counted from the elements at 0 K, of −0.18 eV for Zn and −0.01 eV for Tl, in equilibrium with solid Y₃Zn₂₂ (structure by analogy) and solid YZnTl from OQMD. That heat depends on how stable solid Y₃Zn₂₂ and solid YZnTl really are, for which only a predicted structure was used. The higher the heat at saturation, the less dissolves.", "With the Zn on Tl, relaxing moves the nearest atoms: 4 Y by 0.02 Å inwards; 8 Tl by 0.09 Å inwards. The Zn stays on the site, and as nearest neighbours has 8 Tl at 3.26 Å and 4 Y at 3.32 Å. By the cell's stress and the host's bulk modulus, each atom of Zn would shrink the crystal by 10.6 Å³, or 40% of a mean atom's volume. This state has no moments, and no run started with one on the solute.", "On Y the Zn would change the volume by +2.0 Å³, and has 12 Tl at 3.27 to 3.30 Å.", "Its binding energy with a vacancy of Tl at 3.35 Å is −0.04 eV, so they repel. There the Zn, which is on Tl, moves 0.02 Å towards the empty site. With other neighbours it is 0.00 eV for Y at 3.35 Å. Each is counted from the solute and the vacancy in cells of their own, with every cell corrected for its strain. A lone vacancy takes 0.52 eV on Tl and 1.08 eV on Y, in the growth for which the heat of solution is given. A kind that takes over 0.3 eV more than the cheapest is rare, and its binding doesn't count.", "No site between the atoms was calculated. Each cell was relaxed again after the Zn, or a lone vacancy's neighbour, had been pushed 0.3 Å off its place, so that no symmetry could hold it. That gained no more than 0.02 eV. A lower form may still have been missed. Zero-point motion and the entropy of vibrations are left out.", "The remaining notes are on the crystal's structure and ground state.", "Learned potentials relaxed some other structures of this formula and put them higher, and DFT didn't calculate them, so one may still be lower.", "Spin–orbit coupling takes the ground state's density of states at the Fermi level from 0.49 to 0.60 per eV per atom."]}, "run_times": {"this_property": ["Choice of a supercell: 2 s on 16 vCPUs (AMD EPYC).", "r²SCAN single point, 3 runs (4 atoms, 1,500 k-points): 27 to 29 s each on 4 vCPUs (Intel Xeon), summing to 84 s.", "r²SCAN single point, 6 runs (5×5×5 k-mesh): from 52 s (48 atoms) to 5.1 min (47 atoms) on 16 vCPUs, summing to 22 min.", "r²SCAN relaxation in a fixed cell, 18 runs (18 k-points): from 28 s (48 atoms, 3 steps) to 1.8 min (47 atoms, 5 steps) on 16 vCPUs, summing to 19 min.", "Together these used 11 vCPU-hours.", "Its runs, timed or not, include those on the perfect crystal, but not any shared ones behind its elements' energies and its competing phases."]}}